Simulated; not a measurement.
{"material": "Cu2Sb", "space_group": "P4/nmm (129)", "method": "Plane-wave PAW DFT in our DFT code, on a perfect, fully ordered crystal, which may really be disordered, or stable only at another pressure or temperature. The main method, r²SCAN, relaxed it at 0 K within its space group, and searched its primitive cell for a lower electronic or magnetic state. Its Fermi surface is in r²SCAN, PBEsol, LAK (the meta-GGA of Lebeda, Aschebrock and Kümmel), HSE06 and r²SCAN with spin–orbit coupling, all from that structure and any moments, with no further search. Spin–orbit coupling is left out unless it's named. The interpolated bands were cut into sheets at a row of energies, for a thermal mean at 295 K, and Chambers's formula was summed over the electrons' semiclassical orbits on them, without magnetic breakdown. Except in any section on phonons, the scattering isn't calculated. Every state is assumed to have either the same mean free path λ or the same relaxation time, whose size then cancels from the weak-field Hall coefficient.", "definitions": "The Hall tensor R is that of E = (R B) × J, and is negative for electrons. Its mean is a third of its trace. The Hall density is 1/|eR|, from that mean, and counts the carriers only for a single round pocket. ρλ is the resistivity times an equal path, and its mean is that of the mean conductivity. The Hall mobility is the size of the mean R over the mean resistivity, so in an anisotropic metal it mixes directions. It's left out where the anisotropy is extreme, or puts it above the mobility for every choice of axes. The ballistic conductance is per area of the named plane. x lies along a, y in the plane of a and b, and z at right angles to both.", "tests": "Our tests, as shares of a Hall tensor's largest component (or of 0.5e-10 m³/C, if that is more), for assumed scattering: in the main method, finer meshes and sheets moved about 4,000 metals' tensors at 0 K by a median 0.3%, about one in 100 by over 10%, and the worst by 56%. Our own sum over the triangles stands in for the orbits where the usual sheets failed, where ρλ differs over tenfold between directions, or where the tensors at 0 and 295 K lie very far apart. In PBEsol, VASP with BoltzTraP2 repeated 131 cells of up to 8 atoms within a median 2.5% for equal paths and 5% for equal times, though a tenth were over about 20% off, and the worst 73%. The finer settings moved the mean transverse magnetoresistance at 100 T nm by a median 0.3% of itself and up to 20%, where it's over 0.001%. HSE06's k-mesh is twice as coarse as the others', and neither it nor the phonons' meshes were tested.", "lab_check": "Our Hall coefficients missed their lab check, which was fixed beforehand for equal paths. In 15 nonmagnetic compounds at room temperature, two of them silicides and none an aluminide, the main method's differed from the measured ones by a median 59%, with one sign wrong, and 5 of 14 elements' signs were wrong too. For equal times the compounds' differed by 57%, with no sign wrong. With the phonons' own scattering they differed by 39%, with no sign wrong, in the 14 that gave a value. Most of the measurements are of films or were read off figures, and three doubtful ones were left out. Other studies of three of our worst misses, which we looked for only afterwards, differ from those used by up to tenfold and lie nearer to ours, so these figures may overstate our errors up to twofold.", "doubts": ["Some of these results are doubtful; see the notes after them."], "with_the_phonons'_scattering": "Its phonons weren't calculated, so its stability is unchecked too.", "Hall_coefficient_at_295_K_for_assumed_scattering_1e-10_m3_C": {"r²SCAN": {"equal_mean_free_paths": {"field along a": 1.05, "field along c": 1.57, "mean": 1.22}, "equal_relaxation_times": {"field along a": 1.17, "field along c": 1.41, "mean": 1.25}}, "PBEsol": {"equal_mean_free_paths": {"field along a": 0.636, "field along c": 1.39, "mean": 0.888}, "equal_relaxation_times": {"field along a": 1.17, "field along c": 1.42, "mean": 1.26}}, "LAK": {"equal_mean_free_paths": {"field along a": 1.21, "field along c": 1.67, "mean": 1.36}, "equal_relaxation_times": {"field along a": 1.03, "field along c": 1.39, "mean": 1.15}}, "HSE06": {"equal_mean_free_paths": {"field along a": 1.3, "field along c": 1.67, "mean": 1.42}, "equal_relaxation_times": {"field along a": 1.04, "field along c": 1.28, "mean": 1.12}}, "r²SCAN with spin–orbit coupling": {"equal_mean_free_paths": {"field along a": 1.2, "field along c": 1.8, "mean": 1.4}, "equal_relaxation_times": {"field along a": 1.35, "field along c": 1.46, "mean": 1.39}}}, "its_mean_for_equal_paths": {"sign": "All 5 methods with a value have it positive, though they share that assumption.", "range_across_methods_1e-10_m3_C": 0.532, "as_percent_of_their_mean_size": 42.0}, "from_that_mean": {"r²SCAN": {"sign": "as of holes", "Hall_density_1e22_per_cm3": 5.1, "Hall_density_per_atom": 0.824, "Hall_mobility_for_each_nm_of_path_cm2_V_s": 1.05}, "PBEsol": {"sign": "as of holes", "Hall_density_1e22_per_cm3": 7.03, "Hall_density_per_atom": 1.14, "Hall_mobility_for_each_nm_of_path_cm2_V_s": 0.786}, "LAK": {"sign": "as of holes", "Hall_density_1e22_per_cm3": 4.59, "Hall_density_per_atom": 0.742, "Hall_mobility_for_each_nm_of_path_cm2_V_s": 1.15}, "HSE06": {"sign": "as of holes", "Hall_density_1e22_per_cm3": 4.39, "Hall_density_per_atom": 0.709, "Hall_mobility_for_each_nm_of_path_cm2_V_s": 1.2}, "r²SCAN with spin–orbit coupling": {"sign": "as of holes", "Hall_density_1e22_per_cm3": 4.45, "Hall_density_per_atom": 0.719, "Hall_mobility_for_each_nm_of_path_cm2_V_s": 1.16}}, "by_band_in_r²SCAN_for_equal_paths": {"about": "The bands near the Fermi level, upwards in energy, but for those with next to no part. Two that a screw axis sticks together on a face of the zone count as one.", "bands": [{"percent_of_the_conductivity": 18.0, "part_of_the_mean_Hall_coefficient_1e-10_m3_C": 1.66}, {"percent_of_the_conductivity": 81.6, "part_of_the_mean_Hall_coefficient_1e-10_m3_C": -0.314}, {"percent_of_the_conductivity": 0.4, "part_of_the_mean_Hall_coefficient_1e-10_m3_C": -0.125}]}, "magnetoresistance": {"about": "The rise of the resistivity in a field, in % and to no finer than 0.001, for equal paths. It depends only on the field times the path. A mean is over fields and currents along x, y and z. These values have no lab check.", "transverse_mean": {"r²SCAN": {"100 T nm": 1.1, "1000 T nm": 32.0}, "PBEsol": {"100 T nm": 1.1, "1000 T nm": 34.0}, "LAK": {"100 T nm": 1.1, "1000 T nm": 32.0}, "HSE06": {"100 T nm": 1.1, "1000 T nm": 32.0}, "r²SCAN with spin–orbit coupling": {"100 T nm": 1.1, "1000 T nm": 34.0}}, "longitudinal_mean": {"r²SCAN": {"100 T nm": 0.45, "1000 T nm": 12.0}, "PBEsol": {"100 T nm": 0.49, "1000 T nm": 13.0}, "LAK": {"100 T nm": 0.43, "1000 T nm": 12.0}, "HSE06": {"100 T nm": 0.45, "1000 T nm": 13.0}, "r²SCAN with spin–orbit coupling": {"100 T nm": 0.4, "1000 T nm": 11.0}}, "in_r²SCAN_at_100_T_nm": {"field along x": {"current along x": 0.38, "current along y": 0.94, "current along z": 1.6}, "field along y": {"current along x": 0.94, "current along y": 0.38, "current along z": 1.6}, "field along z": {"current along x": 0.67, "current along y": 0.67, "current along z": 0.6}}}, "Fermi_surface": {"r²SCAN": {"rho_lambda_1e-16_ohm_m2": {"along a": 10.7, "along c": 14.3, "mean": 11.7}, "mean_speed_1e5_m_s": 10.1, "ballistic_conductance_1e15_S_m2": {"(001)": 0.564, "(100)": 0.69, "(110)": 0.677, "(101)": 0.647, "(111)": 0.652}}, "PBEsol": {"rho_lambda_1e-16_ohm_m2": {"along a": 10.6, "along c": 13.0, "mean": 11.3}, "mean_speed_1e5_m_s": 9.68, "ballistic_conductance_1e15_S_m2": {"(001)": 0.601, "(100)": 0.703, "(110)": 0.688, "(101)": 0.666, "(111)": 0.67}}, "LAK": {"rho_lambda_1e-16_ohm_m2": {"along a": 10.6, "along c": 15.2, "mean": 11.8}, "mean_speed_1e5_m_s": 10.2, "ballistic_conductance_1e15_S_m2": {"(001)": 0.544, "(100)": 0.691, "(110)": 0.679, "(101)": 0.642, "(111)": 0.649}}, "HSE06": {"rho_lambda_1e-16_ohm_m2": {"along a": 10.7, "along c": 15.0, "mean": 11.8}, "mean_speed_1e5_m_s": 11.9, "ballistic_conductance_1e15_S_m2": {"(001)": 0.544, "(100)": 0.686, "(110)": 0.675, "(101)": 0.639, "(111)": 0.646}}, "r²SCAN with spin–orbit coupling": {"rho_lambda_1e-16_ohm_m2": {"along a": 11.0, "along c": 15.0, "mean": 12.0}, "mean_speed_1e5_m_s": 9.96, "ballistic_conductance_1e15_S_m2": {"(001)": 0.54, "(100)": 0.67, "(110)": 0.658, "(101)": 0.628, "(111)": 0.635}}}, "at_0_K": {"Hall_coefficient_1e-10_m3_C": {"r²SCAN": {"equal_mean_free_paths": {"field along a": 1.08, "field along c": 1.58, "mean": 1.25}, "equal_relaxation_times": {"field along a": 1.16, "field along c": 1.42, "mean": 1.25}}}, "largest_change_of_a_component_with_finer_meshes_and_sheets_in_r²SCAN": {"equal_mean_free_paths": {"1e-10_m3_C": 0.001, "percent_of_the_largest_component": 0.1}, "equal_relaxation_times": {"1e-10_m3_C": 0.003, "percent_of_the_largest_component": 0.2}}}, "copper_calculated_likewise": {"Hall_coefficient_at_295_K_1e-10_m3_C": {"with_the_phonons'_scattering": {"r²SCAN": -0.399, "PBEsol": -0.389, "RPBE": -0.477}, "equal_mean_free_paths": {"r²SCAN": -0.357, "PBEsol": -0.358, "LAK": -0.35, "HSE06": -0.375}, "equal_relaxation_times": {"r²SCAN": -0.452, "PBEsol": -0.453, "LAK": -0.444, "HSE06": -0.472}}, "transverse_magnetoresistance_at_100_T_nm_percent": {"r²SCAN": 0.027, "PBEsol": 0.027, "LAK": 0.027, "HSE06": 0.028}}, "structure_in_r²SCAN": {"conventional_cell": {"lengths_A": [4.0033, 4.0033, 6.0457], "angles_deg": [90.0, 90.0, 90.0]}, "primitive_vectors_A": [[4.0033, 0.0, 0.0], [0.0, 4.0033, 0.0], [0.0, 0.0, 6.0457]], "fractional_sites": [["Cu", 0.0, 0.0, 0.0], ["Cu", 0.5, 0.5, 0.0], ["Cu", 0.5, 0.0, 0.2653], ["Cu", 0.0, 0.5, 0.7347], ["Sb", 0.5, 0.0, 0.7023], ["Sb", 0.0, 0.5, 0.2977]]}, "notes_on_the_results": {"doubts": ["In HSE06 the program warned of a possible lower state, with a gap or unpaired spins, though true metals can get that warning too. None was searched for."]}, "run_times": ["r²SCAN relaxation of the crystal, with a search for lower electronic states, in our DFT code (6 atoms): 165 s on 32 vCPUs (Intel Xeon).", "r²SCAN Fermi sheets at 295 K, with their orbits in a magnetic field, in our DFT code (6 atoms): 355 s on 16 vCPUs (Intel Xeon).", "r²SCAN Fermi sheets at 0 K, with their orbits in a magnetic field, in our DFT code, 2 runs (6 atoms): 19 to 31 s each on 16 vCPUs (AMD EPYC).", "PBEsol Fermi sheets at 295 K, with their orbits in a magnetic field, in our DFT code (6 atoms): 152 s on 16 vCPUs (Intel Xeon).", "LAK Fermi sheets at 295 K, with their orbits in a magnetic field, in our DFT code (6 atoms): 187 s on 16 vCPUs (Intel Xeon).", "HSE06 Fermi sheets at 295 K, with their orbits in a magnetic field, in our DFT code (6 atoms): 156 s on 16 vCPUs (Intel Xeon).", "r²SCAN with spin–orbit coupling Fermi sheets at 295 K, with their orbits in a magnetic field, in our DFT code (6 atoms): 272 s on 16 vCPUs (Intel Xeon)."]}